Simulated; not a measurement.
{"formula": "Hf3SiO8", "space_group": "I-42m", "property": "point defect", "of": {"defect": "interstitial H"}, "method": {"name": "r²SCAN supercell at one k-point, searched from several starting structures in PBEsol, corrected for its size, and set against HSE06's band edges", "program": "VASP 6.6.1, with our DFT code for the band edges and the permittivity, and pydefect 0.10.1 for the correction", "known_error": "Hydrogen's levels were 0.07 eV from measured ones on average in eight semiconductors, though in wide gaps it came out deep where a shallow state is also seen; formation energies were 0.5 eV off for Schottky and Frenkel pairs, nearly all in halides, and a like calculation of neutral oxygen vacancies was 0.8 eV off."}, "notes": ["Charges from +1 to −1 were calculated, in a supercell of 96 atoms whose images lie 9.9 Å apart. There, at one mean-value k-point, away from Γ, VASP relaxed twelve defect structures with PBEsol, and then, with r²SCAN, the best at each charge that the defect held. A relaxation stops, often at its first step in the second functional, once it is predicted to gain under 4 meV more in the first or 8 meV in the second, and that gain is counted. One that runs out of steps may have up to 50 meV left. The size correction (after Kumagai and Oba) uses a static permittivity of 15 to 22 by axis.", "Only its likeliest places were calculated, so a lower one may have been missed. Only the nearest neighbours are listed, so longer bonds may be left out. HSE06 often makes so wide a gap too narrow, by a few tenths of an eV or, in the widest, by over 2 eV, so levels may lie further from one edge or both than is given, and one just inside the true gap may be missed. The edges' error also passes into the formation energies of charged states, and of those with a shallow or localised carrier.", "The remaining notes are on the crystal's structure and ground state.", "The gap in r²SCAN is typically 20 to 30% too narrow, by our tests."], "caution": "Some of these results are doubtful; see the notes after them.", "structure": {"cell": {"a": 4.934, "c": 10.405}, "sites": [["Hf", "2a", 0, 0, 0], ["Hf", "4d", 0, 0.5, 0.25], ["Si", "2b", 0, 0, 0.5], ["O", "8i", 0.19, 0.19, 0.1614], ["O", "8i", 0.2026, 0.2026, 0.4162]], "relaxed_in": "r²SCAN", "starting_structure": "an ordered model of a disordered alloy, made by putting other elements into a structure from the Materials Project or the Crystallography Open Database and relaxing it with the learned potential PET-OMat"}, "values": {"host_band_gap_eV": 6.32, "stable_charges": [1, -1], "transition_levels": [{"charges": "+1/-1", "above_valence_band_eV": 4.19, "below_conduction_band_eV": 2.13}], "formation_energy_with_fermi_level_at_valence_band_top_eV": {"+1": -1.75, "-1": 6.63}, "formation_energy_with_fermi_level_in_mid_gap_eV": 1.41, "growth_for_these_energies": {"favours_the_defect": "most", "chemical_potentials_from_elements_at_0_K_eV": {"H": -0.71}, "in_equilibrium_with": ["H₂ gas at 1000 K and 1 bar"]}}, "ground_state": {"method": "r²SCAN", "program": "our DFT code", "energy_above_hull_meV_per_atom": 58, "magnetic_order": "none"}, "notes_on_the_results": {"notes": ["Aligned by the mean electrostatic potential, HSE06's valence-band top lies 0.74 eV below r²SCAN's, and its conduction-band bottom 0.46 eV above r²SCAN's, whose gap is 5.11 eV with the supercell's settings. These values leave out spin–orbit coupling, which hardly changes the ground state's gap. Unless it is said below, a deep level stays put while those edges move, so its depth changes by that edge's shift.", "The level (+1/−1) takes more than one electron at once (negative U), and there the charge 0 lies 1.31 eV higher with its electron self-trapped (and its self-interaction taken out).", "At a charge of +1, it has 1 O at 1.01 Å. At a charge of −1, it has 2 Hf at 1.83 Å and 5 O at 2.06 to 2.20 Å.", "These further numbers aren't settled. The distortion that traps the electron costs 0.95 eV, so that its light would peak at 4.55 eV.", "With the Fermi level at the valence-band top, the formation energy is 3.76 eV at a charge of 0. By these runs that charge is never stable.", "H₂ is taken as no richer than at 1000 K and 1 bar, and all else is at 0 K. Steam and hydrogen's other gaseous compounds are counted only as solids at 0 K, so in a crystal that hydrogen reduces easily the true formation energy is higher. With the Fermi level less than 1.75 eV above the valence-band top its energy is below zero, so it would form until it had pushed the Fermi level back."]}, "run_times": {"this_property": ["Our DFT code, HSE06 single point with band energies (12 atoms, 75 k-points, bands at 5 k-points): 48 s on 16 vCPUs (AMD EPYC).", "Our DFT code, r²SCAN single point with band energies (12 atoms, 147 k-points, bands at 4 k-points): 10 s on 4 vCPUs (AMD EPYC).", "Our DFT code, r²SCAN DFPT Γ-point phonons, permittivity and Born charges with their ground state (12 atoms, 75 k-points, further k-points of its own for the field's response): 17 s on 16 vCPUs (AMD EPYC).", "pydefect, finite-size charge corrections, 20 runs: 2 to 3 s each on 4 vCPUs (Intel Xeon), summing to 44 s.", "Its runs, timed or not, include those on the perfect crystal, and any on an element, but not those behind its hull of competing phases."]}}